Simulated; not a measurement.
{"formula": "BeSnSb2", "space_group": "I-42d", "property": "infrared spectrum", "method": {"name": "r²SCAN+rVV10, from the harmonic vibrations at Γ and the Born charges, with the response to a field in r²SCAN", "program": "dft", "known_error": "In our tests of r²SCAN on 200 measured infrared and Raman lines of 41 crystals, half of the frequencies were within 1.6% and nine in ten within 7%, soft ones worst, but no intensity was compared with a measurement."}, "notes": ["By symmetry, the optical modes are A1 + 3B1, seen in Raman spectra alone; 3B2 + 6E, seen in both Raman and infrared spectra; and 2A2, seen in neither.", "The lines are at their harmonic, transverse frequencies. Stability away from Γ wasn't calculated. Only some are described one by one, mostly the strongest. Intensities are areas, averaged over directions and for a mole of the formula as it's written. A relative one has the largest as 100. Brackets give the direction of the field that is absorbed. Only the main shares of the kinetic energy are given. A line with no motion named may still stretch bonds.", "The remaining notes are on the crystal's structure and ground state.", "With spin–orbit coupling a gap in r²SCAN+rVV10 is usually too narrow, so it needn't be nearer the real one than the gap without."], "caution": "Some of these results are doubtful; see the notes after them.", "values": {"infrared_active_lines": 9, "strongest_line_cm-1": null}, "structure": {"cell": {"a": 6.052, "c": 12.144}, "sites": [["Be", "4a", 0, 0, 0], ["Sn", "4b", 0, 0, 0.5], ["Sb", "8d", 0.1979, 0.25, 0.125]], "relaxed_in": "r²SCAN+rVV10", "starting_structure": "a calculated one, made by putting other elements into a structure from the Materials Project or the Crystallography Open Database and relaxing it with the learned potential PET-OMat"}, "ground_state": {"method": "r²SCAN+rVV10", "program": "dft", "energy_above_hull_meV_per_atom": 0, "magnetic_order": "none"}, "notes_on_the_results": {"notes": ["In r²SCAN+rVV10 the gap is only 0.23 eV, under the 0.3 eV that we ask of an infrared spectrum. So the spectrum's numbers are only as calculated, and none but the number of lines counts as a value.", "The Born charges, as means over directions and each element's atoms, are 0.61 for Be, 1.60 for Sn and −1.11 for Sb.", "Spin–orbit coupling closes the gap in r²SCAN+rVV10, so these values, which leave it out, may be far off.", "The remaining notes are on the crystal's structure and ground state.", "In r²SCAN+rVV10, a gap as narrow as this crystal's is often half the real one, or less."]}, "run_times": {"this_property": ["r²SCAN+rVV10 finite-difference Γ-point phonons with their ground state (8 atoms, 200 k-points): 3.4 min on 16 vCPUs (AMD EPYC).", "r²SCAN DFPT permittivity and Born charges with their ground state (8 atoms, 200 k-points, 800-point k-mesh for the field's response in a reduced basis): 5.4 min on 16 vCPUs (AMD EPYC).", "Together these used 2.4 vCPU-hours."]}}